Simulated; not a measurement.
{"formula": "Na3ZnH5", "space_group": "I4/mcm", "property": "band gap", "method": {"name": "HSE06, without phonons or spin–orbit coupling, but for the values that name the coupling", "program": "dft", "known_error": "In our tests on crystals other than halides to which it gave 4 to 6 eV, HSE06 missed 14 measured band gaps by 0.4 eV on average, nearly always too narrow, and 28 edges of absorption by as much, either way."}, "notes": ["HSE06's band edges were sought on its k-mesh, at points where the ground state's bands lie at or near their edges, and where its own levels pointed to a narrower gap. So a place that symmetry doesn't fix is usually taken from those bands, and is only rough.", "Coordinates of k are in the reciprocal axes of the conventional cell."], "structure": {"cell": {"a": 6.613, "c": 10.088}, "sites": [["Na", "4a", 0, 0, 0.25], ["Na", "8h", 0.1811, 0.6811, 0], ["Zn", "4b", 0, 0.5, 0.25], ["H", "4c", 0, 0, 0], ["H", "16l", 0.1375, 0.6375, 0.3473]], "relaxed_in": "r²SCAN", "starting_structure": "a calculated one from the Alexandria database"}, "values": {"band_gap_eV": 4.45, "gap_type": "indirect", "valence_top_at": "zone-boundary point k = (0, 0, 1)", "conduction_bottom_at": "near k = (0.2, 0, 0)", "least_direct_gap_eV": 5.03, "least_direct_gap_at": "near k = (0.35, 0, 0)", "band_gap_with_spin_orbit_eV": 4.45}, "ground_state": {"method": "r²SCAN", "program": "dft", "energy_above_hull_meV_per_atom": 8, "band_gap_eV": 3.95, "magnetic_order": "none"}, "notes_on_the_results": {"notes": ["Spin–orbit coupling doesn't change the gap in r²SCAN on this structure, and so is taken not to change HSE06's."]}, "run_times": {"this_property": ["HSE06 single point with band energies (18 atoms, 3×3×3 k-mesh, bands at 7 k-points): 8 s on 16 vCPUs (AMD EPYC).", "r²SCAN+SOC single point with band energies (18 atoms, 75 k-points, with a search for the band edges over many further k-points): 5 s on 16 vCPUs (AMD EPYC).", "Together these used 3.5 vCPU-minutes.", "Of these, the runs added for a study of the band edges with spin–orbit coupling (methods run: r²SCAN+SOC) used 80 vCPU-seconds.", "A calculation may also rest on runs that weren't added for it."]}}